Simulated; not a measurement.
{"formula": "Rh2TiSn", "space_group": "I4/mmm", "property": "the formation energy and the cohesive energy", "method": {"name": "the RPA on formation and cohesion, starting from the crystal as relaxed in r²SCAN", "program": "VASP 6.6.1", "as_run": ["VASP calculated the energy by the RPA, with exact exchange, on r²SCAN's orbitals, for the structure that r²SCAN relaxed, and moved no atom."], "by_quantity": ["formation energy: RPA; from hcp Ti and white Sn", "cohesive energy: RPA"], "in_general": "Exact exchange plus correlation in the random-phase approximation (RPA), on r²SCAN's orbitals, for the relaxed crystal, its elements and most free atoms, without vibrations. It takes metals and magnets. In our tests it missed 41 measured formation enthalpies by 0.05 eV per atom on average, and r²SCAN by 0.07. Twelve light insulators' cohesive energies were 0.1 to 0.4 eV per atom below the measurements in Goldzak et al. (2022). VASP gives the exchange and correlation energies. In a second check, our DFT code repeats them for the crystal and most elements, but no free atom. Our own scripts combine and extrapolate runs with several cutoffs, k-meshes, boxes and frozen cores.", "caveats": ["The error is judged from the changes with the k-mesh and from tests against a second program. The cohesive energy's error also has an allowance for the free atoms, which is largest, and partly a guess, for an open d shell. Both errors leave out the RPA's own error.", "The RPA's orbitals, r²SCAN's and not PBEsol's, were chosen here partly because they matched measured energies and volumes slightly better, in tests that may have included this crystal."]}, "notes": ["VASP calculated the energy by the RPA, with exact exchange, on r²SCAN's orbitals, for the structure that r²SCAN relaxed, and moved no atom.", "The exact exchange has a correction for the frozen outer core of Sn, from separate runs with and without those shells in the valence.", "The error is judged from the changes with the k-mesh and from tests against a second program. The cohesive energy's error also has an allowance for the free atoms, which is largest, and partly a guess, for an open d shell. Both errors leave out the RPA's own error. Between two forms of one formula the elements cancel, which usually leaves an error of 0.01 to 0.025 eV per atom. The calculations went as far as 125 k-points for Rh₂TiSn, with reduced cutoffs on the finest mesh."], "values": {"formation_energy_by_the_RPA_in_eV_per_atom": "-0.81 (from hcp Ti and white Sn)", "cohesive_energy_by_the_RPA_in_eV_per_atom": 5.61}, "structure": {"cell": {"a": 4.12, "c": 7.311}, "sites": [["Rh", "4d", 0, 0.5, 0.25], ["Ti", "2a", 0, 0, 0], ["Sn", "2b", 0, 0, 0.5]], "relaxed_in": "r²SCAN", "starting_structure": "a calculated one from the Open Quantum Materials Database"}, "notes_on_the_results": {"notes": ["Formation energy by the RPA: −0.81 ± 0.03 eV per atom, from fcc Rh (space group Fm-3m), hcp Ti (space group P6_3/mmc) and white Sn (space group I4_1/amd), whose energies were found beforehand. Solid Rh, Ti and Sn are as r²SCAN+rVV10 relaxed them.", "r²SCAN itself gives a formation energy of −0.783 eV per atom, from ω-Ti (space group P6/mmm, lower in r²SCAN than its usual form) and grey Sn (space group Fd-3m). From the RPA's forms of the elements it would give about −0.82.", "Cohesive energy by the RPA: 5.61 ± 0.21 eV per atom, from free atoms, without zero-point motion. For comparison, it gives 5.7 ± 0.3 for fcc Rh, 4.6 ± 0.6 for hcp Ti and 3.28 for white Sn, in eV per atom.", "r²SCAN itself gives a cohesive energy of 5.49 eV per atom. On the same structure as the RPA, exact exchange alone gives 0.1 eV per atom. All of these leave out spin–orbit coupling, which lowers a free atom of Sn, whose shell is open. That alone would make a measured cohesive energy lower, by up to about 0.18 eV per atom."], "on_the_method": {"uncertainty_of_the_calculation": {"formation energy": "0.03 eV per atom", "cohesive energy": "0.21 eV per atom"}}}, "run_times": {"this_calculation": ["Choice of k-meshes: 1 s on 4 vCPUs (Intel Xeon).", "VASP, r²SCAN ground state (4 atoms, 18×18×18 k-mesh): 5.4 min on 16 vCPUs (Intel Xeon).", "VASP, RPA@r²SCAN total energy with its ground state (4 atoms, 16 k-points, 460 eV cutoff, all bands, 307 eV response cutoff): 13 min on 16 vCPUs (AMD EPYC).", "VASP, EXX@r²SCAN energy with its ground state, 2 runs (4 atoms, 3×3×3 k-mesh): 29 to 45 s each on 16 vCPUs (AMD EPYC).", "VASP, RPA@r²SCAN total energy at reduced cutoffs with its ground state, 2 runs (4 atoms, 380 eV cutoff, bands to 220 eV, 150 eV response cutoff): 90 s (16 k-points) and 5.7 min (54 k-points) on 16 vCPUs (Intel Xeon).", "VASP, RPA@r²SCAN total energy at reduced cutoffs with its ground state (4 atoms, 5×5×5 k-mesh, 380 eV cutoff, bands to 220 eV, 150 eV response cutoff): 17 min on 32 vCPUs (AMD EPYC).", "Together these used 16 vCPU-hours."]}}